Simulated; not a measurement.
{"material": "amorphous SiO₂/largely crystalline HfO₂ with an oxide layer of 75% Gd and 25% Ra", "family": "dipole layers between amorphous silica and largely crystalline hafnia", "design": {"dopant": "Gd", "codopant": "Ra", "share": 25}, "added_cations_1e14_per_cm2": {"Gd": 5.44, "Ra": 1.81}, "method": "Learned potentials made this structure. NEP89 quenched the two films, and PET-MAD relaxed them, and then, with every mass set to 25 u, melted the middle of the stack at 5000 K, held it at 3200 K for 4.5 ps, cooled it to 1400 K in 9 ps and then to 100 K, and relaxed it. r²SCAN in VASP at 420 eV (PAW, Γ point, dipole correction) then relaxed it for up to 12 steps, towards 0.12 eV/Å. Atoms tagged 0 stayed where the potentials put them, and those tagged 2 moved as one body. A threshold shift is the vacuum step of a blank, which is the same stack with a layer of HfO₂, less this stack's. The learned potential is poor for open 4f shells, so it melted Y in place of Gd, and only the DFT relaxation tells the two apart. There Gd is trivalent, with its 4f electrons held in the core, so their levels are left out of the gap. Our DFT code has no PAW file of Eu, Gd or Yb with 4f in the core, so VASP calculated these cells. The undoped ones are our DFT code's.", "check_against_measurements": "This method missed its check: for six elements, differences between mean shifts were 0.32 V off, where 0.25 was allowed and predicting no change gives 0.44. That supports a large change's direction, and not its size. The other quantities are unchecked. Measured with Gd alone, in other stacks: about −0.35 V from a cap of unknown dose, though +0.11 V without the gate's silicon overlayer (Caraveo-Frescas et al., Applied Physics Letters, 2012). No measured shift was compared for Ra.", "limits": "There is no silicon channel, gate metal or fixed charge, and the layer was put at the interface by hand. The potentials have no explicit long-range electrostatics. PET-MAD's energies favour large dipoles more than r²SCAN's do, so it probably exaggerates differences between layers. The slab's free faces can set its gap. The melt's height is fixed by an assumed volume for each oxide, which the added thickness mostly repeats.", "note": "This is one small glass. Its step scatters from glass to glass by 0.6 to 1.2 V, depending on the layer, so only the mean of many is a prediction. A state's shares are of its weight inside VASP's PAW spheres, and another division would give other shares.", "zero_of_the_shifts": "The blank only adds HfO₂ to HfO₂, which should shift nothing, yet its vacuum step lies 0.26 ± 0.05 V from that of the stack with no layer, for an unknown cause. So the zero of these shifts is unsure by about that much, and those from the blank were mostly more negative than the measured ones.", "threshold_shift_of_all_cells_V": {"mean": -0.665, "standard_error": 0.073, "cells": 128, "mean_from_the_stack_with_no_layer": -0.4}, "r2SCAN": {"vacuum_step_hafnia_less_silica_eV": -1.639, "slab_gap_eV": 4.176, "highest_filled_state_shares": {"Si": 0.0, "O": 0.93, "Hf": 0.03, "Gd": 0.02, "Ra": 0.02}, "lowest_empty_state_shares": {"Si": 0.0, "O": 0.17, "Hf": 0.82, "Gd": 0.01, "Ra": 0.0}, "threshold_shift_V": -0.503, "largest_force_left_eV_per_angstrom": 0.05, "dopants": {"Gd": {"effective_coordination_number": 5.44, "oxygen_bond_angstrom": 2.306, "share_of_its_oxygens_on_Si": 0.54, "share_of_its_oxygens_on_Hf": 0.5}, "Ra": {"effective_coordination_number": 6.69, "oxygen_bond_angstrom": 2.786, "share_of_its_oxygens_on_Si": 0.25, "share_of_its_oxygens_on_Hf": 0.92}}, "Si_O_Si_bridges": 42, "oxygens_on_one_Si": 12, "O_O_bonds": 0}, "structure_from_the_learned_potentials": {"cell_angstrom": [10.5, 10.5, 30.0], "elements": "Si Si O O O Si O Si Si O O Si O O Si O O O O O O Si O O Si Si Si Si O O O Si O O O O Si O Si O O O O O Si O O O Si O O Si O Si O O Si O O O Si O Si O O O O O Si O Si O Hf O Hf O O O O O O O O O Hf Hf Hf Hf O O O O O O O Hf Hf Hf O O O O O Hf Hf O O O O Hf O Hf O O O Hf O Hf Hf O Hf O O Hf O O O O Hf Hf Hf O Hf O O O O O Hf O Hf O O O O Gd O O O O O Ra O O O O Gd Gd Gd Ra Gd Gd O", "tags": "1101001110111000010010110100001001100010000000110111110001011111001110111111111111212121212221121122212222212222121221221212122121211121211112221111111111111111111", "positions_angstrom": [[8.13, 7.89, 14.579], [5.741, 7.543, 9.78], [6.332, 1.3, 5.455], [5.777, 2.525, 15.566], [5.314, 8.679, 8.662], [4.929, 1.329, 6.308], [3.777, 0.702, 12.832], [8.447, 4.353, 10.769], [0.158, 1.511, 13.346], [9.841, 3.925, 7.182], [7.341, 5.308, 11.512], [7.254, 1.763, 11.744], [1.983, 5.623, 10.055], [1.359, 10.039, 5.701], [8.41, 9.022, 7.649], [3.289, 8.158, 5.882], [5.456, 6.79, 6.678], [9.895, 5.134, 10.91], [3.045, 9.826, 7.894], [9.927, 9.384, 7.22], [4.481, 6.604, 10.282], [8.284, 3.799, 7.643], [2.528, 1.69, 10.608], [9.103, 8.658, 11.666], [10.483, 0.13, 6.347], [6.696, 5.531, 12.996], [7.74, 1.018, 6.229], [6.879, 6.454, 7.373], [4.402, 2.863, 6.389], [0.426, 1.409, 7.217], [1.947, 9.737, 11.625], [3.821, 6.833, 6.661], [3.861, 0.31, 5.618], [0.555, 9.145, 19.489], [0.363, 4.746, 19.374], [8.003, 7.577, 7.044], [0.567, 2.962, 7.608], [3.082, 6.84, 8.139], [1.157, 2.527, 10.718], [7.867, 2.301, 7.216], [8.279, 9.181, 9.241], [9.19, 0.723, 5.475], [6.716, 6.516, 8.992], [3.444, 5.372, 6.034], [4.472, 10.071, 8.668], [1.948, 3.514, 7.034], [0.221, 1.641, 11.73], [4.226, 10.35, 10.252], [2.856, 9.693, 6.264], [9.74, 7.642, 14.557], [9.729, 0.17, 13.574], [3.4, 5.82, 9.319], [6.522, 8.301, 10.984], [8.211, 0.314, 14.198], [8.104, 3.951, 9.235], [0.556, 2.949, 9.226], [3.469, 4.04, 6.984], [0.576, 9.029, 16.562], [7.447, 10.14, 7.011], [2.819, 9.064, 14.23], [2.952, 0.198, 14.2], [7.378, 1.452, 13.395], [0.984, 5.338, 11.307], [8.414, 2.885, 11.478], [3.98, 4.497, 8.489], [5.157, 0.792, 7.842], [10.13, 2.777, 14.211], [7.542, 0.308, 11.097], [3.088, 0.316, 11.31], [7.414, 4.981, 6.948], [7.891, 9.232, 10.801], [7.291, 6.846, 13.709], [7.512, 6.648, 20.338], [2.506, 2.7, 20.927], [7.216, 9.76, 20.568], [3.554, 0.767, 15.611], [9.004, 0.11, 20.447], [4.978, 4.098, 17.733], [7.714, 7.892, 16.153], [9.898, 4.86, 16.314], [5.777, 5.481, 20.453], [0.577, 1.7, 19.156], [2.326, 9.472, 24.537], [5.987, 8.021, 20.991], [2.324, 2.788, 23.011], [6.352, 3.948, 19.228], [5.823, 8.036, 23.017], [0.287, 7.148, 16.463], [4.074, 6.633, 22.531], [2.169, 3.727, 17.162], [9.325, 9.468, 24.541], [7.573, 9.155, 22.724], [2.323, 1.411, 24.484], [9.644, 6.874, 18.224], [5.666, 2.77, 20.695], [4.076, 0.122, 24.108], [0.578, 7.202, 19.872], [9.209, 4.866, 18.259], [2.324, 6.662, 24.486], [0.574, 9.155, 22.721], [0.577, 6.634, 22.53], [7.113, 5.882, 18.209], [0.574, 3.905, 22.718], [5.824, 2.788, 23.011], [7.575, 0.121, 24.11], [2.322, 4.22, 24.538], [7.572, 6.635, 22.53], [3.081, 5.095, 19.544], [4.073, 1.384, 22.527], [7.574, 5.371, 24.11], [0.576, 1.383, 22.525], [9.324, 2.787, 23.011], [1.663, 7.005, 18.064], [5.825, 4.216, 24.54], [2.603, 0.015, 20.477], [4.074, 5.372, 24.112], [7.575, 1.383, 22.526], [6.256, 7.425, 17.429], [0.575, 5.371, 24.109], [9.324, 6.658, 24.484], [0.626, 0.347, 20.58], [4.074, 3.906, 22.723], [2.342, 7.608, 20.852], [9.324, 8.037, 23.015], [9.222, 7.664, 20.878], [4.077, 9.158, 22.72], [9.324, 1.407, 24.48], [1.938, 6.218, 15.475], [2.325, 8.038, 23.014], [4.106, 1.349, 20.39], [0.575, 0.122, 24.107], [3.368, 3.62, 14.88], [4.057, 6.556, 20.418], [3.541, 1.869, 18.492], [5.824, 9.466, 24.545], [5.699, 0.203, 19.894], [9.325, 4.218, 24.538], [4.53, 7.374, 18.617], [4.069, 2.618, 16.555], [7.302, 8.503, 18.938], [1.822, 3.372, 19.188], [5.825, 1.406, 24.478], [7.575, 3.906, 22.721], [5.821, 6.657, 24.486], [5.052, 5.559, 13.084], [1.204, 4.07, 15.166], [4.78, 7.005, 16.014], [7.051, 4.229, 13.898], [1.462, 3.818, 11.714], [1.553, 1.058, 14.044], [1.255, 6.443, 12.462], [2.82, 9.57, 17.816], [7.587, 9.35, 14.086], [5.816, 2.415, 11.602], [7.885, 3.325, 17.824], [8.216, 4.757, 20.099], [3.352, 5.751, 17.364], [5.081, 3.093, 13.51], [3.622, 6.975, 14.147], [9.176, 10.233, 17.723], [0.426, 8.573, 12.666], [7.948, 3.109, 15.529], [8.308, 0.943, 15.666]]}, "structure_after_r2SCAN": {"cell_angstrom": [10.5, 10.5, 30.0], "elements": "Si Si O O O Si O Si Si O O Si O O Si O O O O O O Si O O Si Si Si Si O O O Si O O O O Si O Si O O O O O Si O O O Si O O Si O Si O O Si O O O Si O Si O O O O O Si O Si O Hf O Hf O O O O O O O O O Hf Hf Hf Hf O O O O O O O Hf Hf Hf O O O O O Hf Hf O O O O Hf O Hf O O O Hf O Hf Hf O Hf O O Hf O O O O Hf Hf Hf O Hf O O O O O Hf O Hf O O O O Gd O O O O O Ra O O O O Gd Gd Gd Ra Gd Gd O", "tags": "1101001110111000010010110100001001100010000000110111110001011111001110111111111111212121212221121122212222212222121221221212122121211121211112221111111111111111111", "positions_angstrom": [[7.785, 7.656, 14.407], [5.719, 7.531, 9.768], [6.332, 1.3, 5.455], [5.522, 2.167, 15.395], [5.314, 8.679, 8.662], [4.929, 1.329, 6.308], [3.64, 0.526, 12.786], [8.392, 4.292, 10.78], [-0.028, 1.274, 13.166], [9.841, 3.925, 7.182], [7.24, 5.208, 11.473], [7.189, 1.67, 11.647], [1.961, 5.528, 10.036], [1.359, 10.039, 5.701], [8.41, 9.022, 7.649], [3.289, 8.158, 5.882], [5.456, 6.79, 6.678], [9.845, 5.071, 10.952], [3.045, 9.826, 7.894], [9.927, 9.384, 7.22], [4.45, 6.605, 10.274], [8.284, 3.799, 7.643], [2.491, 1.621, 10.6], [9.076, 8.451, 11.59], [10.483, 0.13, 6.347], [6.41, 5.31, 12.872], [7.74, 1.018, 6.229], [6.879, 6.454, 7.373], [4.402, 2.863, 6.389], [0.426, 1.409, 7.217], [1.83, 9.621, 11.494], [3.821, 6.833, 6.661], [3.861, 0.31, 5.618], [0.226, 8.726, 19.256], [0.042, 4.332, 19.137], [8.003, 7.577, 7.044], [0.567, 2.962, 7.608], [3.082, 6.84, 8.139], [1.106, 2.433, 10.685], [7.867, 2.301, 7.216], [8.279, 9.181, 9.241], [9.19, 0.723, 5.475], [6.716, 6.516, 8.992], [3.444, 5.372, 6.034], [4.472, 10.071, 8.668], [1.948, 3.514, 7.034], [0.121, 1.489, 11.572], [4.193, 10.297, 10.244], [2.856, 9.693, 6.264], [9.354, 7.239, 14.382], [9.542, -0.054, 13.37], [3.38, 5.804, 9.317], [6.487, 8.276, 10.975], [8.031, 0.095, 14.024], [8.104, 3.951, 9.235], [0.556, 2.949, 9.226], [3.469, 4.04, 6.984], [0.31, 8.602, 16.215], [7.447, 10.14, 7.011], [2.568, 8.818, 14.029], [2.749, -0.061, 14.079], [7.226, 1.316, 13.296], [0.947, 5.23, 11.277], [8.348, 2.81, 11.454], [3.98, 4.497, 8.489], [5.157, 0.792, 7.842], [9.87, 2.505, 14.005], [7.597, 0.219, 11.078], [2.987, 0.191, 11.243], [7.414, 4.981, 6.948], [7.887, 9.14, 10.79], [6.787, 6.697, 13.598], [7.156, 6.236, 20.11], [2.134, 2.238, 20.713], [6.888, 9.332, 20.39], [3.31, 0.427, 15.515], [8.676, -0.331, 20.263], [4.705, 3.697, 17.584], [7.335, 7.727, 15.974], [9.601, 4.484, 16.132], [5.441, 5.053, 20.208], [0.26, 1.29, 18.926], [1.962, 8.958, 24.3], [5.633, 7.562, 20.779], [1.96, 2.274, 22.774], [6.066, 3.519, 19.058], [5.46, 7.523, 22.78], [-0.022, 6.744, 16.245], [3.71, 6.119, 22.294], [1.87, 3.291, 16.969], [8.962, 8.954, 24.305], [7.21, 8.641, 22.487], [1.96, 0.898, 24.247], [9.318, 6.505, 17.99], [5.335, 2.318, 20.491], [3.712, -0.392, 23.872], [0.244, 6.808, 19.61], [8.883, 4.494, 18.055], [1.961, 6.148, 24.25], [0.211, 8.641, 22.484], [0.214, 6.12, 22.293], [6.82, 5.507, 17.972], [0.21, 3.391, 22.482], [5.461, 2.275, 22.775], [7.212, -0.393, 23.873], [1.958, 3.706, 24.301], [7.209, 6.121, 22.294], [2.758, 4.656, 19.33], [3.71, 0.87, 22.291], [7.211, 4.858, 23.873], [0.213, 0.869, 22.289], [8.961, 2.274, 22.774], [1.338, 6.598, 17.842], [5.462, 3.702, 24.304], [2.265, -0.422, 20.241], [3.71, 4.858, 23.875], [7.212, 0.87, 22.29], [5.946, 7.058, 17.232], [0.212, 4.857, 23.872], [8.961, 6.145, 24.247], [0.298, -0.071, 20.325], [3.711, 3.392, 22.486], [1.989, 7.13, 20.633], [8.961, 7.524, 22.778], [8.872, 7.214, 20.662], [3.714, 8.644, 22.483], [8.961, 0.894, 24.243], [1.622, 5.878, 15.254], [1.962, 7.524, 22.777], [3.756, 0.915, 20.172], [0.212, -0.392, 23.87], [3.182, 3.383, 14.792], [3.72, 6.124, 20.185], [3.253, 1.478, 18.301], [5.46, 8.952, 24.309], [5.338, -0.255, 19.766], [8.962, 3.704, 24.302], [4.228, 6.947, 18.41], [3.825, 2.265, 16.4], [6.94, 8.107, 18.751], [1.502, 2.958, 18.968], [5.462, 0.892, 24.242], [7.212, 3.392, 22.484], [5.458, 6.143, 24.25], [4.772, 5.215, 12.822], [0.968, 3.715, 14.963], [4.493, 6.637, 15.809], [6.786, 4.04, 13.797], [1.377, 3.704, 11.726], [1.357, 0.83, 13.907], [1.288, 6.32, 12.429], [2.501, 9.165, 17.616], [7.398, 9.144, 13.844], [5.743, 2.253, 11.406], [7.585, 2.95, 17.666], [7.89, 4.375, 19.888], [3.065, 5.36, 17.12], [4.855, 2.802, 13.341], [3.335, 6.646, 13.899], [8.854, 9.767, 17.513], [0.354, 8.422, 12.696], [7.715, 2.814, 15.371], [8.153, 0.65, 15.509]]}, "run_times": ["melt and quench of 2 cells with the learned potential PET-MAD, 64 runs (163 atoms): 2,218 to 5,334 s each on 4 vCPUs (AMD EPYC, Intel Xeon).", "r²SCAN relaxation in VASP, 128 runs (163 atoms): 1,166 to 4,806 s each on 16 vCPUs (AMD EPYC, Intel Xeon).", "HSE06 single point in VASP, 4 runs (163 atoms): 1,309 to 2,585 s each on 16 vCPUs (AMD EPYC, Intel Xeon)."]}